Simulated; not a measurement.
{"formula": "Ca7NbSi4O17F", "space_group": "Pc", "property": "surface energy and band edges", "of": {"face": "(2 0 -1)", "terminations": ["O (out of Ca7NbSi2O12F), with half a plane of O at 1.22 Å, 2 Si (out of Si2O2) at 1.35 Å, Ca5NbSiO10F (out of Ca7NbSi2O12F) at 1.64 Å and O at 2.15 Å beneath it as cut", "Ca2SiO2 (out of Ca7NbSi2O12F), with 2 O (out of Si2O2) at 0.25 Å, half a plane of O at 0.40 Å, O at 1.29 Å, Ca7NbSi2O11F (out of Ca7NbSi2O12F) at 1.82 Å and Si2O2 at 2.09 Å beneath it as cut"]}, "method": {"name": "r²SCAN on a slab", "program": "dft"}, "notes": ["The cut isn't flat, but goes round some atoms.", "The cut breaks 14.6 Ca–O (2.30 to 2.79 Å), 2.4 Si–O (1.65 to 1.66 Å), 1.4 Ca–F (2.38 Å) and 0.9 Nb–O (2.12 to 2.13 Å) bonds per nm², for the two new faces together.", "The slab's two sides differ, so its energy and stress are their means, and any pair of numbers is in the order of the terminations.", "The slab is bare and stoichiometric. A learned potential (PET-OMat) chose its cut.", "The remaining notes are on the crystal's structure and ground state.", "In a wide-gap oxide of Ti, V, Nb, Ta, Mo or W, the gap in r²SCAN is typically 0 to 15% below the measured edge of absorption, by our tests."], "caution": "Some of these results are doubtful; see the notes after them.", "structure": {"cell": {"a": 7.382, "b": 10.436, "c": 10.824, "beta": 109.7}, "sites": [["Ca", "2a", 0, 0.1197, 0], ["Ca", "2a", 0.1358, 0.3345, 0.7345], ["Ca", "2a", 0.2054, 0.1479, 0.3773], ["Ca", "2a", 0.3299, 0.3643, 0.152], ["Ca", "2a", 0.5132, 0.1294, 0.9783], ["Ca", "2a", 0.647, 0.3466, 0.7478], ["Ca", "2a", 0.7135, 0.1677, 0.3908], ["Nb", "2a", 0.8258, 0.3603, 0.1271], ["Si", "2a", 0.0321, 0.4321, 0.4495], ["Si", "2a", 0.3347, 0.0535, 0.6924], ["Si", "2a", 0.4492, 0.4458, 0.4323], ["Si", "2a", 0.8959, 0.0581, 0.7018], ["O", "2a", 0.0158, 0.2805, 0.4687], ["O", "2a", 0.0565, 0.2629, 0.1862], ["O", "2a", 0.1131, 0.0306, 0.6942], ["O", "2a", 0.2602, 0.4733, 0.4776], ["O", "2a", 0.3155, 0.002, 0.5481], ["O", "2a", 0.3912, 0.2021, 0.727], ["O", "2a", 0.4181, 0.4694, 0.8011], ["O", "2a", 0.4561, 0.0348, 0.3138], ["O", "2a", 0.4541, 0.2974, 0.3941], ["O", "2a", 0.6244, 0.4877, 0.5627], ["O", "2a", 0.6418, 0.271, 0.1788], ["O", "2a", 0.7518, 0.2797, 0.9635], ["O", "2a", 0.7622, 0.0058, 0.5608], ["O", "2a", 0.8745, 0.2091, 0.7253], ["O", "2a", 0.9067, 0.4871, 0.3052], ["O", "2a", 0.9031, 0.0236, 0.3302], ["O", "2a", 1.0053, 0.4953, 0.0756], ["F", "2a", 0.233, 0.2528, 0.9564]], "relaxed_in": "r²SCAN", "starting_structure": "a measured one from the Crystallography Open Database", "slab": {"atoms": 300, "thickness_A": 18.5, "surface_cell": {"a": 10.44, "b": 20.38, "gamma": 90.0}}}, "values": {"mean_surface_energy_J_per_m2": null, "ionisation_energy_eV": null, "electron_affinity_eV": null}, "ground_state": {"method": "r²SCAN", "program": "dft", "energy_above_hull_meV_per_atom": 0, "magnetic_order": "none"}, "notes_on_the_results": {"notes": ["As cut, the slab has an electric field inside, from a polar cut or from charge that passes between its sides, and it wasn't relaxed. Another termination of this face needn't have one. Such a field tilts a slab's levels, and makes its energy depend on its thickness. So its figures are unreliable, and none is given as a value."], "on_the_method": {"known_error": "None applies, since it gives no value."}}, "run_times": {"this_property": ["The learned potential PET-OMat, first guess at the structure, which DFT may not use (60 atoms): 22 s on 4 vCPUs (Intel Xeon).", "The learned potential PET-OMat, screening and relaxations of candidate slabs, 6 runs: from 10 s (at most 128 atoms) to 24 min (at most 200 atoms, 6 faces) on 16 vCPUs, summing to 65 min.", "r²SCAN single point, 23 runs: from 18 s (60 atoms, 14 k-points) to 18 min (180 atoms, 32 k-points, cell with vacuum) on 16 vCPUs (AMD EPYC), summing to 79 min.", "r²SCAN single point, 2 runs (300 atoms, 18 k-points, cell with vacuum): 14 to 16 min each on 32 vCPUs.", "r²SCAN relaxation in a fixed cell, 4 runs (cell with vacuum): from 44 s (60 atoms, 6 k-points, 9 steps) to 2.5 min (180 atoms, 4 k-points, 6 steps) on 16 vCPUs (AMD EPYC), summing to 6.5 min.", "r²SCAN single point with band energies, 3 runs: from 16 s (60 atoms, 12 k-points, bands at 1 k-point) to 6.2 min (180 atoms, 4 k-points, bands at 14 k-points, cell with vacuum) on 16 vCPUs (AMD EPYC), summing to 9.4 min.", "r²SCAN single point with band energies (60 atoms, 6 k-points, bands at 1 k-point): 34 s on 4 vCPUs (AMD EPYC).", "HSE06 single point with band energies (60 atoms, 6 k-points, bands at 3 k-points): 79 s on 16 vCPUs (AMD EPYC).", "HSE06 single point, 2 runs (cell with vacuum): 91 s (60 atoms, 4 k-points) and 2.6 min (120 atoms, 2 k-points) on 16 vCPUs (AMD EPYC).", "Together these used 60 vCPU-hours.", "These runs were for 7 cuts of its faces together."]}}